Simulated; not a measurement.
{"formula": "Ti2Pt4Zn3", "space_group": "C2/m", "property": "optical response and colour of a metal", "method": {"name": "r²SCAN", "program": "dft", "known_error": "In our tests on 21 metals, its reflectance near 633 nm missed the measured one by 4 percentage points in the median, but by 19 to 28 in copper, TiN and AuAl₂, and in an earlier test by 38 in VN."}, "notes": ["The spectrum is that of independent particles, without local fields or spin–orbit coupling. The free electrons' damping isn't calculated, but taken as 0.1 eV. The transitions between bands are smeared by 0.1 eV, and their lifetimes, which would smooth peaks and dips, are left out.", "A reflectance is a flat surface's at normal incidence, and the colour is that of its mirror reflection in daylight. They and ε are means over polarisations. The film is free-standing and has that mean ε, and the sunlight is AM1.5G. The sphere is far smaller than the wavelength, and a value for a range is a mean over photon energy.", "The lowest plasmon is taken as the first energy at which ε₁ rises through zero with an ε₂ under 2, or under 5 if that zero is sharp. The strongest peak of energy loss can lie far higher. Over 8 eV ε₁ often grazes zero, so the plasmon can be many eV wide, and another zero could have counted. Its energy hasn't been tested against measurement."], "structure": {"cell": {"a": 8.43, "b": 3.928, "c": 8.3, "beta": 106.05}, "sites": [["Ti", "4i", 0.3232, 0, 0.7796], ["Pt", "4i", 0.0211, 0, 0.3296], ["Pt", "4i", 0.3388, 0, 0.1098], ["Zn", "2a", 0, 0, 0], ["Zn", "4i", 0.3448, 0, 0.4442]], "relaxed_in": "r²SCAN", "starting_structure": "a calculated one from the Alexandria database"}, "values": {"unscreened_plasma_energy_of_free_electrons_eV": 3.33, "least_unscreened_plasma_energy_over_polarisations_eV": 2.41, "polarisation_of_plasmon_and_onset": "in the direction in which the crystal conducts best", "lowest_plasmon_eV": 13.04, "interband_onset_eV": null, "reflectance_percent": {"450 nm": 51, "550 nm": 55, "633 nm": 54, "650 nm": 55}, "permittivity_at_633_nm": {"ε1": 5.6, "ε2": 25}, "interband_ε2": {"0.5 eV": 43, "0.75 eV": 37, "1 eV": 33, "1.25 eV": 30, "1.5 eV": 29, "2 eV": 24, "3 eV": 19, "5 eV": 9.5}, "colour_CIELAB": {"L*": 78, "a*": -1, "b*": 2, "C*": 3}, "sunlight_absorbed_by_an_opaque_piece_percent": 44, "daylight_through_a_10_nm_film_percent": 18, "width_of_hyperbolic_range_eV": 0.0, "absorption_of_a_small_sphere_in_water_um2_per_um3": {"400 to 700 nm": 11, "700 to 1350 nm": 4.1}, "mean_interband_ε2_from_800_to_2500_nm": 34}, "ground_state": {"method": "r²SCAN", "program": "dft", "energy_above_hull_meV_per_atom": 36, "magnetic_order": "none"}, "notes_on_the_results": {"notes": ["The free electrons' plasma energy is 3.33 eV (4.1 at 23° from c, 3.2 along b and 2.4 at 39° from a). The plasmon is given for light polarised in the direction in which the crystal conducts best. That polarisation's ε₁ first rises through zero at 1.59 eV, but with an ε₂ of 23 that is too damped to count as a plasmon. The lowest zero that is sharp, or has little loss, is the plasmon at 13.04 eV.", "For light polarised in the direction in which the crystal conducts best, the ε₂ of the transitions between bands is already over 1 at 0.3 eV, the lowest energy that is looked at, so no onset is given. A clear window, in which it stays under 1 just above the plasmon, is looked for only where the plasmon lies under 5 eV.", "At 633 nm, depending on the polarisation, the reflectance runs from 51 to 56%, a contrast of 5 points.", "The absorption of a small sphere of it in water has no strong, clear peak between 0.5 and 5 eV, but rises to 57 μm² per μm³ by 5 eV. The sphere's plasmon needs ε₁ near −3.5 and a small ε₂.", "From 0.34 eV to 1.60 eV, ε₁ is negative for one polarisation and positive for another, and that is the widest of several such stretches. But to count as hyperbolic it has to be larger in size than ε₂ in both, and no such range is 0.05 eV wide. Within that stretch it comes nearest at 0.42 eV, where ε is −43 + 100i at 27° from c and 13 + 31i at 43° from a."]}, "run_times": {"this_property": ["r²SCAN single point with independent-particle optics (9 atoms, 540 k-points, 270-point k-mesh for the optics, 138 bands, k·p interpolation between the k-points): 73 s on 16 vCPUs (AMD EPYC)."]}}